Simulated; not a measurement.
{"formula": "BaSn2F6", "space_group": "C2/c", "property": "effective masses", "method": {"name": "r²SCAN without spin–orbit coupling or phonons, as the bare bands' conductivity masses, averaged over each edge's carriers at 300 K", "program": "The DFT code and BoltzTraP2 26.3.1", "known_error": "In our tests against HSE06 with spin–orbit coupling, r²SCAN's mean masses were 8% off for the electrons of 12 semiconductors and 13% off for the holes of nine, which were mostly too light."}, "notes": ["A carrier's mass is the harmonic mean over directions.", "The distance to the next band is the least at one k-point, among the states within 0.1 eV of the edge.", "The remaining notes are on the crystal's structure and ground state.", "The gap of a halide in r²SCAN is typically 25 to 35% too narrow, by our tests."], "structure": {"cell": {"a": 11.524, "b": 9.323, "c": 7.519, "beta": 129.46}, "sites": [["Ba", "4e", 0, 0.1535, 0.25], ["Sn", "8f", 0.1652, 0.4007, 0.0291], ["F", "8f", 0.112, 0.0768, 0.6885], ["F", "8f", 0.1938, 0.3906, 0.4365], ["F", "8f", 0.2481, 0.1611, 0.1347]], "relaxed_in": "r²SCAN", "starting_structure": "a calculated one from the Alexandria database"}, "values": {"electron_mass_mₑ": 2.1, "electron_masses_by_direction_mₑ": {"at 5° from [10−1]": 1.5, "at 24° from [101]": 2.4, "along b": 2.9}, "electron_density_of_states_mass_mₑ": 2.1, "effective_density_of_conduction_states_at_300_K_per_cm3": 7.6e+19, "conduction_bottom_at": "Γ", "distance_to_the_next_conduction_band_eV": 0.39, "hole_mass_mₑ": 1.8, "hole_masses_by_direction_mₑ": {"along b": 1.4, "at 7° from the normal to the bc plane": 1.5, "at 7° from c": 3.0}, "hole_density_of_states_mass_mₑ": 1.7, "effective_density_of_valence_states_at_300_K_per_cm3": 5.7e+19, "valence_top_at": "Γ", "distance_to_the_next_valence_band_eV": 0.37}, "ground_state": {"method": "r²SCAN", "program": "dft", "energy_above_hull_meV_per_atom": 30, "magnetic_order": "none"}, "notes_on_the_results": {"notes": ["The remaining notes are on the crystal's structure and ground state.", "Another structure of this formula, one built by analogy in space group P-1, lies 24 meV per atom below the crystal."]}, "run_times": {"this_property": ["r²SCAN single point with band energies, 5 runs (18 atoms, 3×3×3 k-mesh): from 10 s (bands at 55 k-points) to 19 s (bands at 320 k-points) on 16 vCPUs (AMD EPYC), summing to 80 s.", "BoltzTraP2, band interpolation and Boltzmann transport (18 atoms, 5 bands, 570 irreducible k-points): 5 s on 4 vCPUs (AMD EPYC).", "Together these used 22 vCPU-minutes."]}}